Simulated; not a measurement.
{"formula": "HfMn12", "space_group": "C2", "property": "relaxed structure and formation energy", "method": {"name": "r²SCAN", "program": "dft", "known_error": "On magnetic metals in our tests, it missed measured formation enthalpies by 0.08 eV per atom and volumes by 2% on average. Its competing phases and elements may have used any of our builds. Put on one zero, their energies agreed within 0.13 meV per atom in nine of ten, but about one magnetic run in fifty ended in another state."}, "notes": ["A learned potential took the relaxation's first steps, and DFT finished it. No distortion of lower symmetry was looked for, except any that an order of spins or orbitals brings, so the crystal may be unstable against one.", "The values with spin–orbit coupling rest on a further run, with no atom moved and the spins started along c. All the others leave it out.", "The hull is built from a list of measured and predicted phases of these elements, in the same method. Most of those were relaxed by a learned potential and then loosely by DFT, which in a few left the potential's cell as it was.", "In our tests the cohesive energies of 22 transition metals missed by 0.4 eV per atom on average, and a compound carries its elements' errors in proportion.", "The states at the Fermi level are averaged over about 0.1 eV.", "A label such as Mn1 counts that element's sites, in the structure's order.", "The formation energy is relative to hcp Hf and antiferromagnetic δ-Mn (lower in r²SCAN than its usual form).", "A non-collinear magnetic order, of which none was calculated, may be lower.", "r²SCAN can give a metal moments that are too large, or that the real one lacks, and can choose the wrong order.", "r²SCAN's large moments on Mn made several metals' volumes over 5% too large in our tests."], "caution": "Some of these results are doubtful; see the notes after them.", "structure": {"cell": {"a": 12.37, "b": 4.912, "c": 8.822, "beta": 134.24}, "sites": [["Hf", "2a", 0, 0, 0], ["Mn", "4c", 0.001, 0.5056, 0.2055], ["Mn", "4c", 0.0023, 0.0097, 0.3563], ["Mn", "4c", 0.1439, 0.5364, 0.6447], ["Mn", "4c", 0.216, 0.5423, 0.2176], ["Mn", "4c", 0.2436, 0.8243, 0.9982], ["Mn", "4c", 0.2455, 0.7807, 0.4955]], "relaxed_in": "r²SCAN", "before_relaxation": {"source": "a calculated one from the Alexandria database", "space_group": "I4/mmm", "cell": {"a": 8.198, "c": 4.571}, "sites": [["Hf", "2a", 0, 0, 0], ["Mn", "8f", 0.25, 0.25, 0.25], ["Mn", "8i", 0.3602, 0, 0], ["Mn", "8j", 0.2789, 0.5, 0]]}}, "values": {"formation_energy_eV_per_atom": 0.026, "energy_above_hull_meV_per_atom": 70, "cohesive_energy_eV_per_atom": 3.44, "band_gap_eV": 0.0, "states_at_fermi_level_per_eV_per_atom": 0.53, "unenhanced_sommerfeld_coefficient_mJ_per_K2_per_mol_of_atoms": 1.25, "density_g_per_cm3": 7.25, "volume_Å3_per_atom": 14.77, "magnetic_order": "antiferromagnetic", "kind_of_order_is_decided_in_this_method": false, "net_moment_μB_per_formula_unit": 0.0, "formation_energy_with_spin_orbit_eV_per_atom": 0.026, "band_gap_with_spin_orbit_eV": 0.0, "states_at_fermi_level_with_spin_orbit_per_eV_per_atom": 0.54, "dimensions_of_bonding": 3, "is_polar": true, "nearest_neighbours_Å": {"Mn–Mn": 2.46, "Hf–Mn": 2.95}, "neighbours": {"Hf": "20 Mn at 2.95 to 3.54 Å", "Mn1": "10 Mn at 2.48 to 2.93 Å and 2 Hf at 3.03 and 3.07 Å [distorted icosahedron]", "Mn2 and Mn3": "13 Mn at 2.55 to 3.16 Å and 1 Hf at 3.12 to 3.16 Å", "Mn4": "10 Mn at 2.50 to 2.83 Å and 2 Hf at 2.95 and 3.28 Å [distorted icosahedron]", "Mn5": "10 Mn at 2.46 to 2.92 Å and 1 Hf at 3.15 Å", "Mn6": "10 Mn at 2.46 to 2.74 Å and 2 Hf at 3.31 and 3.47 Å [icosahedron]"}, "lowest_mixture_of_other_formulas": [{"formula": "Mn", "share_of_atoms": 0.769}, {"formula": "HfMn2", "space_group": "P6_3/mmc", "share_of_atoms": 0.231, "formation_energy_eV_per_atom": -0.192, "structure_is_from": "the Materials Project"}], "energy_above_that_mixture_meV_per_atom": 70}, "notes_on_the_results": {"notes": ["The crystal's relaxation began in space group I4/mmm with 13 atoms in the primitive cell, and didn't keep that symmetry.", "No other structure of this formula was found to lie lower.", "The magnetic order is undecided, since the lowest states are too close to rank with confidence."]}, "run_times": {"relaxation_and_ground_state": ["The learned potential PET-OMat, first guess at the structure, which DFT may not use (13 atoms): 11 s on 4 vCPUs (AMD EPYC).", "r²SCAN single point, 4 runs (13 atoms, spin-polarised): from 37 s (160 k-points, light settings) to 7.2 min (81 k-points) on 4 vCPUs (AMD EPYC), summing to 10 min.", "r²SCAN single point (13 atoms, 256 k-points, spin-polarised, light settings): 5.2 min on 16 vCPUs (AMD EPYC).", "r²SCAN relaxation, 17 runs (spin-polarised): from 18 s (13 atoms, 256 k-points, 2 steps) to 4.0 min (26 atoms, 128 k-points, 16 steps) on 16 vCPUs (AMD EPYC), summing to 18 min.", "r²SCAN single point, 40 runs (13 atoms, light settings): from 14 s (180 k-points) to 1.8 min (180 k-points, spin-polarised) on 4 vCPUs (AMD EPYC), summing to 27 min.", "r²SCAN single point, 38 runs (spin-polarised): from 11 s (13 atoms, 160 k-points, light settings) to 84 s (13 atoms, 500 k-points) on 16 vCPUs, summing to 19 min.", "r²SCAN single point with band energies, 2 runs (13 atoms, 500 k-points, bands at 332 k-points, spin-polarised): 2.5 to 2.8 min each on 16 vCPUs (AMD EPYC).", "r²SCAN single point with density of states (13 atoms, 108 k-points, 864-point k-mesh for the density of states, spin-polarised): 57 s on 16 vCPUs (AMD EPYC).", "r²SCAN+SOC single point with density of states (13 atoms, 108 k-points, 864-point k-mesh for the density of states): 3.3 min on 16 vCPUs (AMD EPYC).", "Together these used 16 vCPU-hours."]}}